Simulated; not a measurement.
{"formula": "Sc6RuPt5", "space_group": "Cmmm", "property": "orbital make-up of the electronic states", "method": {"name": "r²SCAN, with Löwdin's projections of the states", "program": "our DFT code", "known_error": "In our tests on 61 crystals, our DFT code and VASP agreed within 0.05 eV on a centre and 1 point on a share nine times in ten, but another choice of orbitals often changes a share by 10 to 60% of itself, and typically moves a centre by 0.1 eV, or by 0.3 for an early metal's d and 0.7 for a metal's p."}, "notes": ["Our DFT code projects the states on free atoms' orbitals, made orthogonal by Löwdin's method, and our own script averages over energy, so counts and shares are approximate.", "A shell's centre is the mean energy of the middle 80% of its filled states, over all its element's atoms, and its marks are the means around their 10% and 90% points. Its count includes its share of the bonds, so a formally empty shell has one too.", "Energies are from the Fermi level, and states are counted down to −12 eV, or −17 for Sc 3d. A shell may have gaps between its marks, so its centre is a mean and needn't be a level. Weight in a distant band can pull a mark far out, and the centre too.", "Densities of states are of both spins, and are converged to about 5%, except beside narrow peaks and in dips. Those at the Fermi level are averaged over about 0.1 eV, so beside a steep edge they take in its tail.", "The rest of the states lies in shells that aren't named, such as most elements' outer s, or in no orbital, as between the atoms. Most metals' empty p shells aren't projected on, so their neighbours' counts and shares take in part of that weight.", "The d shell of Sc is wide enough to take in part of the neighbours' states, so its weight in the filled states and at the Fermi level can be too high.", "These states are calculated without spin–orbit coupling, which would split Pt 5d."], "structure": {"cell": {"a": 4.627, "b": 13.889, "c": 6.51}, "sites": [["Sc", "4k", 0, 0, 0.2482], ["Sc", "8n", 0, 0.3347, 0.2481], ["Ru", "2b", 0.5, 0, 0], ["Pt", "2c", 0.5, 0, 0.5], ["Pt", "4i", 0, 0.1627, 0], ["Pt", "4j", 0, 0.1692, 0.5]], "relaxed_in": "r²SCAN", "starting_structure": "a calculated one from the Alexandria database"}, "values": {"filled_shells": {"Sc 3d": {"electrons_per_atom": 1.8, "centre_eV": -3.02, "lower_mark_eV": -5.2, "upper_mark_eV": -0.6}, "Ru 4d": {"electrons_per_atom": 7.6, "centre_eV": -2.23, "lower_mark_eV": -4.1, "upper_mark_eV": -1.4}, "Pt 5d": {"electrons_per_atom": 9.0, "centre_eV": -3.94, "lower_mark_eV": -5.0, "upper_mark_eV": -2.4}}, "states_at_the_fermi_level_per_eV_per_atom": 0.54, "mean_states_per_eV_per_atom_in_ranges_from_the_fermi_level": {"−1.5 to 0 eV": 0.4, "−0.3 to 0 eV": 0.52, "0 to 0.3 eV": 0.61, "0 to 1.5 eV": 0.91}, "shares_at_the_fermi_level_percent": {"Sc 3d": 40, "Pt 5d": 22, "Ru 4d": 10, "the rest": 28}, "states_at_the_fermi_level_per_eV_per_atom_of_its_element": {"Sc 3d": 0.42, "Ru 4d": 0.65, "Pt 5d": 0.28}}, "ground_state": {"method": "r²SCAN", "program": "our DFT code", "energy_above_hull_meV_per_atom": 20, "magnetic_order": "none"}, "notes_on_the_results": {"notes": ["Within 1.5 eV of the Fermi level the density of states, per eV and atom and averaged over about 0.1 eV, is highest (1.53) at the upper end of that range. Within 1.5 eV of the Fermi level it is lowest (0.24) at −0.75 eV."]}, "run_times": {"this_property": ["Our DFT code, r²SCAN single point with density of states (12 atoms, 384 k-points, 2,250-point k-mesh for the density of states): 42 s on 16 vCPUs (AMD EPYC)."]}}